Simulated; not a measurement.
{"property": "XPS core-level shifts at a defect", "host": "wurtzite AlN", "formula": "AlN", "space_group": "P6_3mc", "defect": "Ca on a site of Al next to Si on a site of Al", "symbol": "Ca_Al–Si_Al(0)", "charge": 0, "series": ["Core-level shifts of Ca in wurtzite AlN", "Core-level shifts of Si in wurtzite AlN", "Core-level shifts of the host's atoms around a guest on a site of Al next to Si on a site of Al in wurtzite AlN"], "method": "Every value is calculated by DFT, and not measured, in the plane-wave PAW program VASP 6.6.1. The cell has 160 sites, on a lattice from r²SCAN in our DFT code, with one mean-value k-point, a cutoff of 410 eV and the PAW files Al_GW, Ca_sv, N and Si_GW. The start is the lowest state of this charge in an earlier search of many sites, shapes and spins, in r²SCAN and HSE06. Its relaxation is in the meta-GGA r²SCAN, as a closed shell. That state's bonds, charges and core levels are used to choose at most three atoms, within 5.5 Å of the defect. On that structure, r²SCAN, the screened hybrid HSE06 and the GGA PBEsol give each one's binding energy as the difference of two total energies (ΔSCF), without and with a whole core hole. Its electron leaves the cell, the valence electrons relax, and the atoms and the other core electrons are held. The hole has no spin, and there is no spin–orbit coupling. Such an energy holds a constant of the PAW file, so only its shift is given, from a reference in the same supercell. Our own code aligns each cell with the perfect one by its far atoms' core levels, and takes out the potential of a charged defect's images, as Kumagai and Oba's point charges (Phys. Rev. B 89, 195205) in the crystal's calculated static permittivity. Bader charges are from critic2, with the smooth valence density summed in the whole density's basins, so they can differ from all-electron ones. The warm-ups start from neutral atoms' density, which in a charged cell draws a harmless warning from VASP's mixer (BRMIX).", "definitions": "A positive shift is to a higher binding energy. It's that between two peaks of one sample, with one Fermi level, in the limit of few defects. A defect that moves the Fermi level also moves all the peaks together, which isn't counted. A charged defect's own potential is counted, with no screening by free carriers or by a nearby defect of the other sign. The initial-state part is from the Kohn–Sham core level in the ground state, and the screening part is the rest, which is negative where the electrons screen the hole better than at the reference. The final state is the one that an SCF with a closed shell reached, and there are no satellites, widths or intensities. Few atoms lie beside a dilute defect, so a shift doesn't show that its peak could be seen. A small v is a vacancy.", "lab_check": "This method missed its lab check, whose mark was a mean miss of 25%. On 36 shifts of a host's atom with one or two known bonds changed, r²SCAN's mean miss was 0.63 eV, or 56% of the measured shifts' mean size (59% in HSE06 and 52% in PBEsol). Of the 34 that were measured at 0.3 eV or more, it gave 33 the right sign and 1 almost no shift, but it gave the smaller shift of Si–H in silicon the wrong sign. All are lines of O, C, Si, Ge or As, so no metal's line was checked, and none was measured at a lone defect in a bulk crystal. They are of the same bond at a surface, at an interface or in a film, where its strain, screening and charge differ. Our shift was too large in 13 of the 14 where our defect was charged (mostly O–H), and too small in 15 of the 22 where it was neutral. On 6 shifts between two forms of a guest, mostly in heavily doped or implanted samples, r²SCAN's mean miss was 2.55 eV (89%), with every sign right. Most of that miss is from two shifts in SiO₂ between forms of opposite charge, which it made about 2.5 times too large.", "known_error": "In our tests in r²SCAN, a cell about twice as large moved 35 shifts at 16 charged defects by a mean 0.02 eV (1.5% of their mean size) and at most 0.08, and 12 shifts at 6 neutral ones by a mean 0.04 eV (6%) and at most 0.15, at a deep defect in silicon. A cutoff of 600 eV with harder PAW files for the light elements moved 20 shifts by a mean 0.01 eV (0.7%). Like atoms' core levels in the perfect cells differ by up to 0.04 eV, and mostly by under 0.01, so a shift of under 0.1 eV means little. Searching 61 defects again, with three times the random moves, found a lower state at 7 of their 183 stable charges (4%).", "notes": ["In our tests on a few gas molecules, the frozen core of this PAW file for Si made Si 2p shifts about 10% larger than all-electron ΔSCF's in PySCF with bonds to F or Cl, and about 20% with bonds to O."], "lines": [{"line": "Ca 2p", "atom": "Ca1", "which": "the defect's own Ca", "neighbours_in_r²SCAN": "5 N at 2.18 to 2.95 Å", "Bader_charge_in_r²SCAN_e": 1.4, "against": "the line of Ca_Al(-1) in the same crystal", "shift_eV": {"r²SCAN": 0.6, "HSE06": 0.6, "PBEsol": 0.58}, "agreement_between_methods": "The three methods agree on the sign. They span 0.02 eV, or 3% of their mean size.", "parts_in_r²SCAN_eV": {"initial_state": 0.59, "screening": 0.01}, "alignment_and_images_included_in_r²SCAN_eV": 0.42, "reference_sites_in_r²SCAN": [{"neighbours": "4 N at 2.19 to 2.25 Å", "Bader_charge_e": 1.39}]}, {"line": "Si 2p", "atom": "Si2", "which": "the defect's own Si", "neighbours_in_r²SCAN": "4 N at 1.71 to 1.79 Å", "Bader_charge_in_r²SCAN_e": 3.02, "against": "the line of Si_Al(+1) in the same crystal", "shift_eV": {"r²SCAN": -0.69, "HSE06": -0.68, "PBEsol": -0.67}, "agreement_between_methods": "The three methods agree on the sign. They span 0.02 eV, or 3% of their mean size.", "parts_in_r²SCAN_eV": {"initial_state": -0.7, "screening": 0.01}, "alignment_and_images_included_in_r²SCAN_eV": -0.39, "reference_sites_in_r²SCAN": [{"neighbours": "4 N at 1.78 Å", "Bader_charge_e": 3.02}]}, {"line": "N 1s", "atom": "N3", "which": "the N whose bonds the defect changes most, or one of several such, which is on or near a site of its own, 1.7 Å from the nearest part of the defect", "neighbours_in_r²SCAN": "1 Si at 1.71 Å, 2 Al at 1.87 to 1.89 Å and 1 Ca at 2.23 Å", "Bader_charge_in_r²SCAN_e": -2.31, "against": "the line of N in the perfect crystal", "shift_eV": {"r²SCAN": -0.13, "HSE06": -0.12, "PBEsol": -0.11}, "agreement_between_methods": "The three methods agree on the sign. They span 0.02 eV, or 17% of their mean size.", "parts_in_r²SCAN_eV": {"initial_state": -0.15, "screening": 0.02}, "alignment_and_images_included_in_r²SCAN_eV": 0.03, "reference_sites_in_r²SCAN": [{"neighbours": "4 Al at 1.89 to 1.90 Å", "Bader_charge_e": -2.4}]}], "structure_in_r²SCAN": {"shape": "One Ca lies on a 4-fold site of Al, with 5 N at 2.18 to 2.95 Å. One Si lies on a 4-fold site of Al, with 4 N at 1.71 to 1.79 Å. Those two atoms are 3.18 Å apart.", "largest_force_eV_per_Å": 0.03, "triplet_above_the_closed_shell_at_this_structure_and_k_point_eV": 5.32, "nearest_and_most_shifted_atoms": {"columns": "atom, x, y and z (Å from the defect's middle), Bader charge (e), and initial-state shift (eV; Al 2p, Ca 2p, N 1s and Si 2p) from its own site in the perfect crystal, or for one of the defect's own atoms from its reference", "rows": ["Ca1 -0.786 -1.379 -0.022 +1.40 +0.59", "Si2 0.786 1.379 0.022 +3.02 -0.70", "N3 -0.677 0.770 -0.625 -2.31 -0.15", "N4 0.834 3.067 -0.522 -2.38 +0.69", "N5 2.235 0.475 -0.528 -2.38 +0.89", "N6 0.786 1.321 1.816 -2.38 +0.82", "N7 -2.584 -2.441 -0.660 -2.31 -1.10", "N8 1.024 -2.430 -0.650 -2.31 -1.03", "N9 -0.767 -1.383 2.219 -2.32 -0.73", "N10 -0.771 -1.372 -2.969 -2.40 +0.29", "Al11 0.796 3.099 -2.471 +2.40 +0.25", "Al12 0.788 3.122 2.509 +2.40 +0.28", "Al13 -0.778 4.002 0.032 +2.40 +0.29", "Al14 -2.379 -2.317 -2.477 +2.40 -0.29", "Al15 2.384 4.011 0.043 +2.40 +0.11", "Al16 -0.752 0.477 -2.489 +2.40 +0.07", "Al17 -3.923 -1.417 0.026 +2.40 -0.33", "Al18 -2.369 -4.118 0.024 +2.40 -0.34"]}, "references": {"Ca_Al(-1)": "One Ca lies on a 4-fold site of Al, with 4 N at 2.19 to 2.25 Å.", "Si_Al(+1)": "One Si lies on a 4-fold site of Al, with 4 N at 1.78 Å."}, "primitive_cell_Å": ["3.1071 0.0000 0.0000", "-1.5536 2.6908 0.0000", "0.0000 0.0000 4.9789"], "supercell_matrix": [[-4, 0, 0], [1, -2, 2], [2, 5, 0]], "nearest_image_Å": 12.4}, "run_times": ["r²SCAN relaxation in VASP, with core levels and a triplet's single point, 3 runs (160 atoms): 323 to 696 s each on 16 vCPUs (AMD EPYC).", "r²SCAN relaxation of the perfect cell in VASP, with core levels (160 atoms): 205 s on 16 vCPUs (AMD EPYC).", "r²SCAN single point in VASP, and its Bader charges in critic2, 4 runs (160 atoms): 173 to 245 s each on 16 vCPUs (AMD EPYC, Intel Xeon).", "r²SCAN single points without a core hole and with each, in VASP, from a semilocal warm-up, 4 runs (160 atoms): 305 to 910 s each on 16 vCPUs (AMD EPYC, Intel Xeon).", "HSE06 single point without a core hole, in VASP, from a semilocal warm-up, 4 runs (160 atoms): 424 to 723 s each on 16 vCPUs (AMD EPYC, Intel Xeon).", "HSE06 single point with a core hole, in VASP, from a semilocal warm-up, 6 runs (160 atoms): 400 to 685 s each on 16 vCPUs (AMD EPYC, Intel Xeon).", "PBEsol single points without a core hole and with each, in VASP, from a semilocal warm-up, 4 runs (160 atoms): 100 to 290 s each on 16 vCPUs (AMD EPYC, Intel Xeon).", "PBEsol single point without a core hole, in VASP, from a semilocal warm-up (160 atoms): 59 s on 16 vCPUs (Intel Xeon)."]}